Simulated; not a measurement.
{"formula": "FeNi6Zn5", "space_group": "Cmmm", "property": "plasma frequency and Fermi velocity", "method": {"name": "r²SCAN", "program": "The DFT code and BoltzTraP2 26.3.1", "known_error": "In our tests on 28 metals, its plasma frequencies missed the measured ones by 13% in the median and were mostly too high, most of all in the magnets Fe and FeSn, at 1.7 and 2.6 times the measured."}, "notes": ["BoltzTraP2 interpolated the bands from 2494 irreducible k-points. The sums over the Fermi surface are at 300 K, without spin–orbit coupling. The plasma frequency is Drude's, unscreened. All electrons are taken to have one mean free path λ, which isn't calculated. Correlations that make electrons heavier are left out.", "These are the figures of the magnetic order that is given, and can change much with that order.", "The remaining notes are on the crystal's structure and ground state.", "r²SCAN puts the magnetic metals Cr, Fe and Co too low in energy beside many of their compounds, so one that has been made can seem unstable, most of all where that element is among its competing phases.", "r²SCAN can give a metal moments that are too large, or that the real one lacks, and can choose the wrong order."], "caution": "The crystal's structure or ground state is in some doubt; see the notes after the results.", "structure": {"cell": {"a": 3.79, "b": 11.356, "c": 6.434}, "sites": [["Fe", "2a", 0, 0, 0], ["Ni", "4l", 0, 0.5, 0.2445], ["Ni", "8n", 0, 0.1655, 0.2484], ["Zn", "2d", 0, 0, 0.5], ["Zn", "4i", 0, 0.3331, 0], ["Zn", "4j", 0, 0.334, 0.5]], "relaxed_in": "r²SCAN", "starting_structure": "a calculated one from the Alexandria database"}, "values": {"plasma_frequency_eV": 3.62, "rms_fermi_velocity_1e5_m_per_s": 4.07, "resistivity_times_mean_free_path_1e-16_ohm_m2": 16.9, "lowest_plasma_frequency_eV": 2.88, "highest_plasma_frequency_eV": 4.6, "resistivity_times_mean_free_path_along_best_axis_1e-16_ohm_m2": 11.0, "resistivity_times_mean_free_path_along_worst_axis_1e-16_ohm_m2": 27.9}, "ground_state": {"method": "r²SCAN", "program": "dft", "energy_above_hull_meV_per_atom": 20, "magnetic_order": "antiferromagnetic"}, "notes_on_the_results": {"notes": ["The plasma frequency is 4.60 eV along c, 3.14 along a and 2.88 along b, with a root mean square of 3.62. On their own k-mesh, these sums have 0.35 states per eV and atom at the Fermi level.", "The resistivity times λ is 11.0 × 10⁻¹⁶ Ω m² along c, 19.5 along a and 27.9 along b, with a harmonic mean of 16.9.", "The remaining notes are on the crystal's structure and ground state.", "The crystal's relaxation moved far from the starting structure."]}, "run_times": {"this_property": ["r²SCAN single point with band energies, 25 runs (24 atoms, 384 k-points, spin-polarised): from 44 s (bands at 60 k-points) to 2.4 min (bands at 277 k-points) on 16 vCPUs (AMD EPYC), summing to 47 min.", "BoltzTraP2, band interpolation and Boltzmann transport, 5 runs (24 atoms, 22 bands): from 5 s (60 irreducible k-points) to 55 s (2,494 irreducible k-points) on 4 vCPUs (AMD EPYC), summing to 83 s.", "Together these used 13 vCPU-hours."]}}